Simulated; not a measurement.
{"formula": "CaMg11Ag", "space_group": "C2/m", "property": "relaxed structure and formation energy", "method": {"name": "r²SCAN", "program": "dft", "known_error": "On alloys and other crystals with few anions or none in our tests, it missed measured formation enthalpies by 0.05 eV per atom and volumes by 1.5% on average. Its competing phases and elements may have used any of our builds. Put on one zero, their energies agreed within 0.13 meV per atom in nine of ten, but about one magnetic run in fifty ended in another state."}, "notes": ["A learned potential took the relaxation's first steps, and DFT finished it. No distortion of lower symmetry was looked for, except any that an order of spins or orbitals brings, so the crystal may be unstable against one.", "The hull is built from a list of measured and predicted phases of these elements, in the same method. Most of those were relaxed by a learned potential and then loosely by DFT, which in a few left the potential's cell as it was.", "In our tests the cohesive energies of 22 transition metals missed by 0.4 eV per atom on average, and a compound carries its elements' errors in proportion.", "The states at the Fermi level are averaged over about 0.1 eV.", "A label such as Mg1 counts that element's sites, in the structure's order.", "The formation energy is relative to fcc Ca, hcp Mg and fcc Ag.", "Our list of phases has no other structure of this formula, so none was compared."], "values": {"formation_energy_eV_per_atom": -0.059, "energy_above_hull_meV_per_atom": 14, "cohesive_energy_eV_per_atom": 1.89, "band_gap_eV": 0.0, "states_at_fermi_level_per_eV_per_atom": 0.48, "unenhanced_sommerfeld_coefficient_mJ_per_K2_per_mol_of_atoms": 1.13, "density_g_per_cm3": 2.27, "volume_Å3_per_atom": 23.33, "magnetic_order": "none", "dimensions_of_bonding": 3, "is_polar": false, "nearest_neighbours_Å": {"Mg–Ag": 2.88, "Mg–Mg": 2.88, "Ca–Mg": 3.61}, "neighbours": {"Ca": "18 Mg at 3.61 to 3.91 Å and 2 Ag at 3.92 Å", "Mg1": "2 Ag at 2.88 Å, 8 Mg (4 at 2.97 and 4 at 3.07 Å) and 2 Ca at 3.87 Å [icosahedron]", "Mg2": "10 Mg at 2.88 to 3.19 Å and 2 Ca at 3.91 Å [icosahedron]", "Mg3": "1 Ag at 2.88 Å, 9 Mg at 2.97 to 3.37 Å and 2 Ca at 3.61 and 3.65 Å [distorted icosahedron]", "Mg4": "12 Mg at 3.05 to 3.65 Å, 1 Ag at 3.08 Å and 1 Ca at 3.61 Å", "Ag": "10 Mg (6 at 2.88 and 4 at 3.08 Å) and 2 Ca at 3.92 Å [icosahedron]"}, "lowest_mixture_of_other_formulas": [{"formula": "Mg", "share_of_atoms": 0.407}, {"formula": "Mg26Ag7", "space_group": "Fm-3", "share_of_atoms": 0.363, "formation_energy_eV_per_atom": -0.117, "structure_is_from": "the Materials Project"}, {"formula": "CaMg2", "space_group": "P6_3/mmc", "share_of_atoms": 0.231, "formation_energy_eV_per_atom": -0.131, "structure_is_from": "the Materials Project"}], "energy_above_that_mixture_meV_per_atom": 14}, "structure": {"cell": {"a": 5.768, "b": 14.526, "c": 7.745, "beta": 110.81}, "sites": [["Ca", "2a", 0, 0, 0], ["Mg", "2c", 0, 0, 0.5], ["Mg", "4e", 0.25, 0.25, 0], ["Mg", "8j", 0.1, 0.3948, 0.2191], ["Mg", "8j", 0.1807, 0.173, 0.3573], ["Ag", "2d", 0, 0.5, 0.5]], "relaxed_in": "r²SCAN", "before_relaxation": {"source": "a calculated one from the Alexandria database", "space_group": "C2/m", "cell": {"a": 5.757, "b": 14.591, "c": 7.796, "beta": 110.3}, "sites": [["Ca", "2a", 0, 0, 0], ["Mg", "2c", 0, 0, 0.5], ["Mg", "4e", 0.25, 0.25, 0], ["Mg", "8j", 0.1008, 0.3942, 0.2196], ["Mg", "8j", 0.179, 0.1742, 0.3577], ["Ag", "2d", 0, 0.5, 0.5]]}}, "notes_on_the_results": {"notes": ["The relaxed crystal is itself among the listed phases, one from Alexandria.", "No moments survive from a start with parallel spins."]}, "run_times": {"relaxation_and_ground_state": ["The learned potential PET-MAD, first guess at the structure, which DFT may not use (13 atoms): 16 s on 4 vCPUs (AMD EPYC).", "r²SCAN single point, 2 runs (13 atoms): 15 s (120 k-points, light settings) and 17 s (36 k-points, spin-polarised) on 4 vCPUs (AMD EPYC).", "r²SCAN single point, 2 runs (13 atoms): 10 s (120 k-points, spin-polarised, light settings) and 16 s (375 k-points) on 16 vCPUs (AMD EPYC).", "r²SCAN relaxation, 2 runs (13 atoms, 4 steps): 15 s (160 k-points) and 26 s (375 k-points) on 16 vCPUs (AMD EPYC).", "r²SCAN single point with band energies (13 atoms, 192 k-points, bands at 243 k-points): 19 s on 16 vCPUs (AMD EPYC).", "Together these used 26 vCPU-minutes."]}}